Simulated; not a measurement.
{"formula": "YGe", "space_group": "Cmcm", "property": "lattice thermal conductivity", "of": {"temperature_K": 600}, "method": {"name": "the phonons' Boltzmann equation with three-phonon, four-phonon and isotope scattering but none by electrons, and wave-like tunnelling between branches, on forces from r²SCAN", "program": "The DFT code, phono3py 4.13 and FourPhonon 1.3, with our own scripts for the force constants", "known_error": "In our test on six metals, against the lattice's part in published calculations that have the electrons' scattering, three came within 15% and three were about 2 to 4 times too high, and four carbides and nitrides that we checked for their high values were 4 to 9 times too high."}, "notes": ["The conductivity is a mean over directions, for the perfect lattice as it is at 0 K, whether or not that survives to this temperature.", "The force constants were fitted to the forces in 128 randomly displaced supercells, without the long-range forces of Born charges, which need a gap.", "In r²SCAN the crystal has no gap, or one of under 0.1 eV. Heat that electrons carry, which is most of a good metal's, is left out, and so is their scattering of phonons. In our test, InAs, InSb and black phosphorus, whose calculated gaps are under 0.1 eV, came within 13% of their measured conductivities. Cu, TiC and θ-TaN came within 15% of the lattice's part in published calculations that have that scattering, but W was 4 times as high. Al was about 2 to 3.5 times as high as published even without it.", "The strongest bonds set the cubic forces' share, which says little of a loosely held atom.", "The carriers' medians are weighted by the heat that each mode carries, and that of the free path needn't be the product of the other two. These medians follow whichever modes still carry the heat, so more scattering can raise them.", "The carriers' speed along a direction is only its part that way, and the figures that name no direction are of the mean.", "Branches are counted from the lowest at each wavevector.", "The phonons' mesh has 3,570 wavevectors, and a listed mode's share of the heat is that of all its equivalent wavevectors together. The modes nearest Γ also stand for the longer waves that the mesh misses, so their shares, and those of the lowest frequencies, depend on the mesh. The four-phonon rates are sampled at random, so the lifetime and share of a mode that is scattered mostly that way can be far off.", "Tunnelling between branches is in the conductivity, and is left out of the shares of the heat and of the medians. Tunnelling isn't calculated again for any figure in grains, with one isotope or without four-phonon scattering.", "The grains' walls are taken to scatter every phonon.", "The heat capacity and the diffusivity too are the vibrations' alone.", "The supercells' electrons are smeared by 0.2 eV, which weakens any anomaly that comes from the Fermi surface.", "Wavevectors q are in the reciprocal axes of the conventional cell."], "values": {"conductivity_W_per_m_K": 6.8, "conductivity_by_axis_W_per_m_K": {"a": 8.5, "b": 4.2, "c": 7.9}, "isotopically_pure_conductivity_W_per_m_K": 7.1, "conductivity_in_100_nm_grains_W_per_m_K": 5.6, "lattice_thermal_diffusivity_mm2_per_s": 3.8, "isochoric_heat_capacity_MJ_per_m3_K": 1.8, "heat_carriers": {"median_free_path_nm": 15, "median_speed_km_per_s": 2.5, "median_lifetime_ps": 5.9, "percent_of_heat_capacity_that_carries_half_the_heat": 6.5}, "heat_carriers_along_the_best_direction": {"median_speed_km_per_s": 1.9, "median_lifetime_ps": 6.2, "percent_of_heat_capacity_that_carries_half_the_heat": 3.9}, "heat_carriers_along_the_worst_direction": {"median_speed_km_per_s": 2.1, "median_lifetime_ps": 5.5, "percent_of_heat_capacity_that_carries_half_the_heat": 1.5}, "frequency_below_which_heat_is_carried_cm-1": {"50%": 107, "90%": 157}, "percent_of_heat_by_frequency_cm-1": {"0 to 20": 3, "20 to 40": 9, "40 to 60": 8, "60 to 80": 10, "80 to 100": 14, "100 to 120": 15, "120 to 140": 19, "140 to 160": 12, "160 to 180": 6, "over 180": 3}, "percent_of_heat_by_branch": {"1": 16, "2": 21, "3": 25, "4": 6, "5": 10, "6": 10, "7 to 12": 12}, "modes_that_carry_the_most_heat": [{"branch": 3, "at": "q = (1/15, 1/7, 0)", "equivalent_wavevectors": 4, "frequency_cm-1": 35, "speed_km_per_s": 5.0, "lifetime_ps": 35, "percent_of_heat": 1.1}, {"branch": 2, "at": "q = (0, 1/7, 0)", "equivalent_wavevectors": 2, "frequency_cm-1": 13, "speed_km_per_s": 3.0, "lifetime_ps": 160, "percent_of_heat": 0.9}, {"branch": 3, "at": "q = (1/15, 0, 0)", "equivalent_wavevectors": 2, "frequency_cm-1": 27, "speed_km_per_s": 5.1, "lifetime_ps": 42, "percent_of_heat": 0.9}, {"branch": 1, "at": "q = (1/15, 0, 0)", "equivalent_wavevectors": 2, "frequency_cm-1": 16, "speed_km_per_s": 3.0, "lifetime_ps": 120, "percent_of_heat": 0.9}, {"branch": 3, "at": "q = (1/15, 1/7, 1/17)", "equivalent_wavevectors": 8, "frequency_cm-1": 46, "speed_km_per_s": 5.4, "lifetime_ps": 10, "percent_of_heat": 0.7}, {"branch": 3, "at": "q = (0, 0, 1/17)", "equivalent_wavevectors": 2, "frequency_cm-1": 25, "speed_km_per_s": 5.0, "lifetime_ps": 31, "percent_of_heat": 0.6}, {"branch": 3, "at": "q = (0, 1/7, 0)", "equivalent_wavevectors": 2, "frequency_cm-1": 25, "speed_km_per_s": 5.6, "lifetime_ps": 23, "percent_of_heat": 0.5}, {"branch": 3, "at": "q = (0, 1/7, 1/17)", "equivalent_wavevectors": 4, "frequency_cm-1": 32, "speed_km_per_s": 4.7, "lifetime_ps": 17, "percent_of_heat": 0.5}], "heat_capacity_weighted_anharmonic_linewidth_percent_of_frequency": 1.3, "cubic_forces_at_classical_thermal_displacements_percent_of_harmonic": 21, "four_phonon_percent_of_heat_carrying_phonons_scattering": 28, "tunnelling_percent_of_conductivity": 2}, "structure": {"cell": {"a": 4.286, "b": 10.728, "c": 3.955}, "sites": [["Y", "4c", 0, 0.1384, 0.25], ["Ge", "4c", 0, 0.4152, 0.25]], "relaxed_in": "r²SCAN", "starting_structure": "a calculated one from the Materials Project"}, "ground_state": {"method": "r²SCAN", "program": "dft", "energy_above_hull_meV_per_atom": 0, "magnetic_order": "none"}, "notes_on_the_results": {"notes": ["The conductivity would be 58% higher without four-phonon scattering, and 4% lower in the relaxation-time approximation. The rise without four-phonon scattering is more than those collisions' share suggests, partly since it rests on modes with little other scattering, which are sampled coarsely.", "Our own correction for the longest sound waves, which phono3py's mesh samples poorly, gives 4% of the conductivity.", "A separate calculation of its harmonic spectrum, by frozen waves, found no imaginary mode at its own wavevectors."]}, "run_times": {"this_property": ["Drawing of randomly displaced supercells: 1 s on 4 vCPUs (AMD EPYC).", "r²SCAN single point, 122 runs: from 7 s (16 atoms, 60 k-points) to 74 s (28 atoms, 50 k-points) on 16 vCPUs, summing to 46 min.", "r²SCAN single point, 10 runs (16 atoms): from 19 s (45 k-points) to 41 s (48 k-points) on 4 vCPUs, summing to 4.7 min.", "phono3py and FourPhonon, phonon Boltzmann transport with three-phonon scattering and randomly sampled four-phonon processes, after a fit of force constants to given forces (4 atoms, 3,570 three-phonon q-points): 4.6 min on 16 vCPUs (AMD EPYC).", "Together these used 14 vCPU-hours."]}}